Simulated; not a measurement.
{"formula": "KPuGeO5", "space_group": "C2/c", "property": "refractive index and optical absorption", "method": {"name": "r²SCAN by independent particles, moved to HSE06's gap, without excitons, local fields, phonons or spin–orbit coupling", "program": "dft", "known_error": "We have no test on magnets, and in our tests on 54 other crystals with direct gaps over 1.2 eV, it missed the refractive index measured below the gap by 3% on average."}, "notes": ["Spin–orbit coupling, which is left out, splits a partly filled f shell, and may change the gap and this spectrum markedly.", "The onsets share the error of HSE06's gap. We have no test on such magnets, and in our tests on four magnetic dioxides of actinides HSE06 missed the measured gap by 0.3 eV on average.", "The remaining notes are on the crystal's structure and ground state.", "A partly filled 5f shell has several states in r²SCAN, and a calculation can end in one that is up to 0.1 eV per atom above the lowest, with another gap and another ranking of the magnetic orders.", "r²SCAN puts the filled 5f levels of plutonium too high and the empty ones too low, so the real gap may be much wider than r²SCAN's, as it was by 1.5 to 2 eV in our tests of three dioxides.", "r²SCAN can choose the wrong magnetic order, or give one to a crystal that really has none."], "caution": "Some of these results are doubtful; see the notes after them.", "structure": {"cell": {"a": 7.277, "b": 9.611, "c": 7.84, "beta": 115.11}, "sites": [["K", "4e", 0, 0.3355, 0.25], ["Pu", "4a", 0, 0, 0], ["Ge", "4e", 0, 0.6879, 0.25], ["O", "4e", 0, 0.0669, 0.25], ["O", "8f", 0.093, 0.2067, 0.6195], ["O", "8f", 0.1913, 0.4238, 0.903]], "relaxed_in": "r²SCAN", "starting_structure": "a calculated one from the Alexandria database"}, "values": {"refractive_index_at_long_wavelengths": 2.0, "electronic_permittivity": 3.99, "refractive_index_at_589_nm": 2.13, "refractive_index_at_589_nm_by_polarisation": {"nearly perpendicular to the bc plane": 2.02, "along b": 2.05, "at 4° from c": 2.3}, "birefringence_at_long_wavelengths": 0.183, "birefringence_at_589_nm": 0.281, "abbe_number": null, "onset_of_direct_absorption_at_1_per_μm_eV": 2.41, "onset_above_band_gap_eV": 0.18, "onset_of_direct_absorption_at_10_per_μm_eV": 2.97, "direct_absorption_at_589_nm_per_μm": 0, "efficiency_of_an_ideal_solar_cell_0.5_μm_thick_by_direct_absorption_percent": 13.0}, "ground_state": {"method": "r²SCAN", "program": "dft", "energy_above_hull_meV_per_atom": 65, "magnetic_order": "ferromagnetic"}, "notes_on_the_results": {"notes": ["Every transition is moved up by 1.37 eV, which makes the least direct gap 2.30 eV, as in HSE06. The band gap in HSE06 is 2.22 eV, and without phonons nothing is absorbed between the two.", "The transition across r²SCAN's least direct gap, at Γ, is forbidden or nearly so: its Kane energy 2|p|²/m is under 0.01 eV. No transition at that point up to 3.0 eV higher has a mean Kane energy of 1 eV.", "Some polarisation reaches 1 per μm at 2.37 eV, and at 2.57 eV all of them do, a spread of 0.20 eV. The first polarisation lies at 10° from c and the last along b, 90° apart.", "Up to 9 eV, the mean ε₂, smoothed by 0.1 eV, has peaks of 1.7 at 3.3 eV, 2.9 at 6.0 eV, 3.0 at 6.9 eV and 2.6 at 7.6 eV.", "The mean index rises by 0.1650 from 656 to 486 nm, for an Abbe number of 6.8, which doesn't count, since the crystal absorbs at or near those wavelengths.", "Sunlight (AM1.5G) offers 10.2 mA/cm² above the band gap of 2.22 eV, of which a film 500 nm thick on a mirror, with no reflection at its front, absorbs 7.3 by direct transitions. With only the radiative loss of a perfect absorber with that gap, a film's efficiency would be 13.0%. That is as uncertain as the absorption near the edge.", "The shift exceeds the gap that it corrects, so the strength of the absorption near the edge is uncertain. Where that absorption is strong, the index is uncertain too, even at long wavelengths. In a magnet one shift for all transitions is crude, and those within an ion's own shell, which colour many such crystals, are missing. With Pu, spin–orbit coupling could lower the edge by anything from almost nothing to about 1.2 eV, and no value from this spectrum is corrected for that. If p, d or f levels of Pu form a band edge, spin–orbit coupling mixes them, which can brighten a weak or forbidden transition, though not one that parity forbids, and can shrink the spread between polarisations. r²SCAN misplaces the f levels of Pu, so the transitions from or to them are unreliable.", "The remaining notes are on the crystal's structure and ground state.", "The ground state's moments on plutonium are the spins alone, without the orbital moments that spin–orbit coupling brings. The real moments on plutonium, and their order, may be quite different, or they may vanish."]}, "run_times": {"this_property": ["HSE06 single point with band energies, 2 runs (16 atoms, 30 k-points, bands at 4 k-points, spin-polarised): 9.0 to 9.8 min each on 16 vCPUs (Intel Xeon).", "PBEsol+U single point, 2 runs (16 atoms, 12 k-points, spin-polarised): 16 to 38 s each on 4 vCPUs (Intel Xeon).", "PBEsol+U search for the lowest filling of the orbitals (16 atoms, 12 k-points, spin-polarised, light settings): 56 s on 4 vCPUs (Intel Xeon).", "HSE06 single point with band energies, with its SCF unconverged (16 atoms, 30 k-points, bands at 4 k-points, spin-polarised): 80 s on 16 vCPUs (Intel Xeon).", "r²SCAN single point with independent-particle optics, 2 runs (16 atoms, 288 k-points, spin-polarised): 7.3 min (1 k-point for the optics, 46 empty bands) and 18 min (76 empty bands, k·p interpolation between the k-points) on 16 vCPUs (Intel Xeon).", "Together these used 12 vCPU-hours."]}}